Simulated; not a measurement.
{"formula": "K2InCl4F", "space_group": "P4/mmm", "property": "lattice thermal conductivity", "of": {"temperature_K": 300}, "method": {"name": "harmonic phonons by finite displacements in r²SCAN+rVV10", "program": "Our DFT code for the forces and phonopy 4.13 for the interpolation, with our own scripts for the force constants and sums", "known_error": "In our tests of r²SCAN, 11 of 136 crystals with a measured structure had an imaginary mode, and in 7 crystals whose lowest mode was at 20i to 73i cm⁻¹, VASP's lay within 9 cm⁻¹ of it."}, "notes": ["The remaining notes are on the crystal's structure and ground state.", "The gap of a halide in r²SCAN+rVV10 is typically 25 to 35% too narrow, by our tests."], "caution": "Some of these results are doubtful; see the notes after them.", "structure": {"cell": {"a": 7.132, "c": 4.225}, "sites": [["K", "2e", 0, 0.5, 0.5], ["In", "1a", 0, 0, 0], ["Cl", "4j", 0.2466, 0.2466, 0], ["F", "1b", 0, 0, 0.5]], "relaxed_in": "r²SCAN+rVV10", "starting_structure": "a calculated one, made by putting other elements into a structure from the Materials Project or the Crystallography Open Database and relaxing it with the learned potential PET-OMat"}, "values": {"conductivity_W_per_m_K": null}, "ground_state": {"method": "r²SCAN+rVV10", "program": "our DFT code", "energy_above_hull_meV_per_atom": 0, "magnetic_order": "none"}, "notes_on_the_results": {"notes": ["No conductivity was calculated, since the Boltzmann equation needs every phonon to be real.", "There are imaginary modes at 2 of the 7 wavevectors that were calculated. The lowest calculated mode is 35i cm⁻¹ at Z. It has 43% of its kinetic energy on Cl, 33% on F and 23% on K. F moves furthest. So the crystal would distort at 0 K, unless zero-point motion prevents it. Heat can make such a structure stable, which harmonic phonons can't show."]}, "run_times": {"this_property": ["Our DFT code, r²SCAN+rVV10 single point, 9 runs (8 atoms, 64 k-points): 14 to 24 s each on 4 vCPUs (Intel Xeon), summing to 3.1 min.", "Our DFT code, r²SCAN+rVV10 single point, 25 runs: from 10 s (16 atoms, 32 k-points) to 33 s (32 atoms, 16 k-points) on 16 vCPUs, summing to 6.7 min.", "Our DFT code, r²SCAN DFPT permittivity and Born charges with their ground state (8 atoms, 48 k-points, further k-points of its own for the field's response): 22 s on 4 vCPUs (Intel Xeon).", "phonopy, phonon spectrum and thermal properties from given force constants (8 atoms): 2 s on 4 vCPUs (AMD EPYC).", "phonopy, phonon density of states from given force constants (8 atoms): 1 s on 4 vCPUs (AMD EPYC).", "Together these used 2.0 vCPU-hours."]}}